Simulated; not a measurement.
{"formula": "Sr5Ga5Sn", "space_group": "P-6m2", "property": "relaxed structure and formation energy", "method": {"name": "r²SCAN", "program": "dft", "known_error": "On alloys and other crystals with few anions or none in our tests, it missed measured formation enthalpies by 0.05 eV per atom and volumes by 1.5% on average. Its competing phases and elements may have used any of our builds. Put on one zero, their energies agreed within 0.13 meV per atom in nine of ten, but about one magnetic run in fifty ended in another state."}, "notes": ["A learned potential took the relaxation's first steps, and DFT finished it. No distortion of lower symmetry was looked for, except any that an order of spins or orbitals brings, so the crystal may be unstable against one.", "The values with spin–orbit coupling rest on a further run, with no atom moved. All the others leave it out.", "The hull is built from a list of measured and predicted phases of these elements, in the same method. Most of those were relaxed by a learned potential and then loosely by DFT, which in a few left the potential's cell as it was.", "The states at the Fermi level are averaged over about 0.1 eV.", "A label such as Sr1 counts that element's sites, in the structure's order.", "The formation energy is relative to fcc Sr (ferromagnetic in r²SCAN, unlike the real metal; the moments lower that metal by about 8 meV per Sr atom), α-Ga and grey Sn.", "Our list of phases has no other structure of this formula, so none was compared.", "r²SCAN puts grey tin, the reference for Sn, about 0.1 eV per atom too far below white tin, the metal (against the real difference in Mehl et al., arXiv:2010.07168). So a metal's formation energy can be about 0.1 eV too high for each Sn atom, as our fit to measured intermetallics also finds, with a wide scatter. That changes its energy above the hull only where elemental Sn is a competing phase."], "values": {"formation_energy_eV_per_atom": -0.57, "energy_above_hull_meV_per_atom": 55, "cohesive_energy_eV_per_atom": 2.97, "band_gap_eV": 0.0, "states_at_fermi_level_per_eV_per_atom": 0.35, "unenhanced_sommerfeld_coefficient_mJ_per_K2_per_mol_of_atoms": 0.81, "density_g_per_cm3": 4.96, "volume_Å3_per_atom": 27.58, "magnetic_order": "none", "formation_energy_with_spin_orbit_eV_per_atom": -0.57, "band_gap_with_spin_orbit_eV": 0.0, "states_at_fermi_level_with_spin_orbit_per_eV_per_atom": 0.35, "dimensions_of_bonding": 3, "is_polar": false, "nearest_neighbours_Å": {"Ga–Ga": 2.65, "Sr–Ga": 3.28, "Sr–Sn": 3.33}, "neighbours": {"Sr1": "2 Ga at 3.28 Å, 3 Sn at 3.33 Å and 6 Sr at 3.94 Å", "Sr2": "9 Ga (3 at 3.34 and 6 at 3.40 Å), 1 Sn at 3.48 Å and 4 Sr (1 at 3.58 and 3 at 3.60 Å)", "Sr3": "6 Ga at 3.53 Å, 7 Sr (3 at 3.60, 3 at 3.94 and 1 at 4.20 Å) and 3 Sn at 3.94 Å", "Ga1": "3 Ga at 2.65 Å and 7 Sr (1 at 3.28, 3 at 3.34 and 3 at 3.53 Å)", "Ga2": "6 Ga (2 at 2.65, 2 at 2.71 and 2 at 3.06 Å) and 6 Sr (4 at 3.40 and 2 at 3.53 Å) [icosahedron]", "Sn": "11 Sr (3 at 3.33, 2 at 3.48 and 6 at 3.94 Å)"}, "lowest_mixture_of_other_formulas": [{"formula": "SrGa2", "space_group": "P6/mmm", "share_of_atoms": 0.576, "formation_energy_eV_per_atom": -0.602, "structure_is_from": "the Materials Project"}, {"formula": "Sr2Sn", "space_group": "Pnma", "share_of_atoms": 0.273, "formation_energy_eV_per_atom": -0.753, "structure_is_from": "the Materials Project"}, {"formula": "Sr8Ga7", "space_group": "P2_13", "share_of_atoms": 0.151, "formation_energy_eV_per_atom": -0.481, "structure_is_from": "the Materials Project"}], "energy_above_that_mixture_meV_per_atom": 55}, "structure": {"cell": {"a": 5.768, "c": 10.529}, "sites": [["Sr", "1a", 0, 0, 0], ["Sr", "2h", "1/3", "2/3", 0.3301], ["Sr", "2i", "2/3", "1/3", 0.1997], ["Ga", "2g", 0, 0, 0.3118], ["Ga", "3k", 0.8232, 0.1768, 0.5], ["Sn", "1c", "1/3", "2/3", 0]], "relaxed_in": "r²SCAN", "before_relaxation": {"source": "a calculated one from the Alexandria database", "space_group": "P-6m2", "cell": {"a": 5.825, "c": 10.549}, "sites": [["Sr", "1a", 0, 0, 0], ["Sr", "2h", "1/3", "2/3", 0.3303], ["Sr", "2i", "2/3", "1/3", 0.1989], ["Ga", "2g", 0, 0, 0.3092], ["Ga", "3k", 0.8233, 0.1767, 0.5], ["Sn", "1c", "1/3", "2/3", 0]]}}, "notes_on_the_results": {"notes": ["The relaxed crystal is itself among the listed phases, one built by analogy with a form of Ba₅Ga₅Sn.", "No moments survive from a start with parallel spins."]}, "run_times": {"relaxation_and_ground_state": ["The learned potential PET-MAD, first guess at the structure, which DFT may not use (11 atoms): 16 s on 4 vCPUs (AMD EPYC).", "r²SCAN single point, 4 runs (11 atoms): from 12 s (144 k-points, light settings) to 22 s (405 k-points) on 4 vCPUs (AMD EPYC), summing to 70 s.", "r²SCAN relaxation (11 atoms, 196 k-points, 5 steps): 10 s on 16 vCPUs (AMD EPYC).", "r²SCAN single point with band energies (11 atoms, 196 k-points, bands at 90 k-points): 18 s on 16 vCPUs (AMD EPYC).", "r²SCAN single point with density of states (11 atoms, 75 k-points, 600-point k-mesh for the density of states): 26 s on 4 vCPUs (AMD EPYC).", "r²SCAN+SOC single point with density of states (11 atoms, 75 k-points, 600-point k-mesh for the density of states): 25 s on 16 vCPUs (AMD EPYC).", "Together these used 22 vCPU-minutes."]}}